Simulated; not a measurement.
{"formula": "TaV2Co5", "space_group": "I4/mmm", "property": "Bader charges", "method": {"name": "r²SCAN, with Bader's analysis of the density", "program": "our DFT code", "known_error": "In our tests on over 100 crystals, our DFT code's and VASP's mean charges of an element differed by 0.01 e in the median, and by about 0.3 e at most, in perchlorates, where our DFT code's match a calculation with all the electrons."}, "notes": ["Sites are numbered by element in the order of the structure's list, and are given only where an element's atoms differ by 0.05 e or more.", "A Bader charge is not an oxidation state: in a salt it's usually smaller, and in an alloy it also counts how the atoms share the space.", "Our own script averages the atoms' charges, and gives any maximum of the density on a bond between two like atoms of a non-metal or metalloid to those atoms.", "Electrons between the atoms, as in an electride, count as an atom's unless the density has a maximum there.", "The values leave out spin–orbit coupling.", "The remaining notes are on the crystal's structure and ground state.", "r²SCAN puts the magnetic metals Cr, Fe and Co too low in energy beside many of their compounds, so one that has been made can seem unstable, most of all where that element is among its competing phases.", "r²SCAN can give a metal moments that are too large, or that the real one lacks, and can choose the wrong order."], "caution": "The crystal's structure or ground state is in some doubt; see the notes after the results.", "structure": {"cell": {"a": 4.088, "c": 11.79}, "sites": [["Ta", "2a", 0, 0, 0], ["V", "4e", 0, 0, 0.2577], ["Co", "2b", 0, 0, 0.5], ["Co", "8g", 0, 0.5, 0.129]], "relaxed_in": "r²SCAN", "starting_structure": "a calculated one from the Alexandria database"}, "values": {"mean_charges_e": {"Ta": 1.1, "V": 0.96, "Co": -0.61}, "charges_of_unlike_sites_e": {"Co1": -0.1, "Co2": -0.73}, "mean_basin_volumes_Å3": {"Ta": 13.5, "V": 9.9, "Co": 13.0}}, "ground_state": {"method": "r²SCAN", "program": "our DFT code", "energy_above_hull_meV_per_atom": 54, "magnetic_order": "ferromagnetic"}, "notes_on_the_results": {"notes": ["The remaining notes are on the crystal's structure and ground state.", "The crystal's relaxation moved far from the starting structure."]}, "run_times": {"this_property": ["Our DFT code, r²SCAN single point with Bader charges (8 atoms, 864 k-points, spin-polarised): 75 s on 4 vCPUs (AMD EPYC)."]}}